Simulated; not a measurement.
{"formula": "Mn2FeRuN4", "space_group": "P1", "property": "magnetic ground state among collinear orders", "method": {"name": "r²SCAN", "program": "dft", "known_error": "On metals of V to Ni other than oxides and halides in our tests, it told rightly whether a magnet has a net moment or is an antiferromagnet in 82 of 96, made strong magnets' net moments 14% too large on average, and gave moments to 13 of 22 that have no magnetic order. Its competing phases and elements may have used any of our builds. Put on one zero, their energies agreed within 0.13 meV per atom in nine of ten, but about one magnetic run in fifty ended in another state."}, "notes": ["The moments are spins alone, and a site's is that within a sphere whose radius is about 0.4 of its atom's shortest bond.", "A label such as Mn1 counts that element's sites, in the structure's order.", "Plain r²SCAN's moments in the antiferromagnetic metals that we tested were about right where the measured ones are large, but 1 to 2 μB too high where those are about 2 μB or less. Plain r²SCAN also gives moments, small or large, to many metals that have no magnetic order."], "caution": "Some of these results are doubtful; see the notes after them.", "values": {"magnetic_order": "antiferromagnetic", "kind_of_order_is_decided_in_this_method": true, "net_moment_μB_per_formula_unit": 0.0, "site_moments_μB": {"Mn1": [2.77, -2.77], "Mn2": [2.73, -2.73], "Fe": [2.57, -2.57], "Ru": [0.15, -0.15], "N1": [0.11, -0.11], "N4": [0.13, -0.13], "N3": [0.03, -0.03], "N2": [0.13, -0.13]}, "list_of_orders": [{"order": "Fe opposed to Mn (spins opposed in all of the Fe–Mn pairs at 3.15 Å, none of the Mn–Mn pairs at 3.17 Å and all of the Fe–Mn pairs at 3.17 Å)", "energy_meV_per_magnetic_atom": 0}, {"order": "spins opposed in all of the Fe–Mn pairs at 3.15 Å, half of the Mn–Mn pairs at 3.17 Å and half of the Fe–Mn pairs at 3.17 Å", "energy_meV_per_magnetic_atom": 13.3}, {"order": "the ground state's order (spins opposed in half of the Fe–Mn pairs at 3.15 Å, 1/4 of the Mn–Mn pairs at 3.17 Å and 3/4 of the Fe–Mn pairs at 3.17 Å)", "energy_meV_per_magnetic_atom": 17.4}]}, "structure": {"cell": {"a": 4.398, "b": 4.461, "c": 5.403, "alpha": 113.95, "beta": 113.52, "gamma": 90.21}, "sites": [["Mn", "1a", 0, 0, 0], ["Mn", "1a", 0.247, 0.728, 0.505], ["Fe", "1a", 0.4506, 0.4796, 0.9968], ["Ru", "1a", 0.7138, 0.2628, 0.4958], ["N", "1a", 0.096, 0.1021, 0.7243], ["N", "1a", 0.3555, 0.8651, 0.2527], ["N", "1a", 0.6181, 0.6306, 0.7828], ["N", "1a", 0.8512, 0.3673, 0.2407]], "relaxed_in": "r²SCAN", "starting_structure": "a calculated one from the Open Quantum Materials Database"}, "ground_state": {"method": "r²SCAN", "program": "dft", "energy_above_hull_meV_per_atom": 166}, "notes_on_the_results": {"notes": ["By their coarse meshes of k-points, the list's energies can be several meV off.", "The crystal's relaxation began in space group I-4 with 8 atoms in the primitive cell, and didn't keep that symmetry.", "Spins are opposed in all of the Fe–Mn1 pairs at 2.92 Å and in all of the Fe–Mn2 pairs at 3.01 Å.", "This is the lowest state found from 12 collinear starts. The list's distances and energies, per Mn or Fe atom, are from rougher runs with fewer k-points, on the structure relaxed from parallel spins. With the two compared states relaxed and with the full k-points, this state lies 12.5 meV per Mn or Fe atom below the state that parallel spins led to. The order that is lowest in the list ends 12.5 meV per Mn or Fe atom above this one. Some spins of a parallel start turned over by themselves, so there is no relaxed parallel state to compare with. The list leaves out further states, from +25 up.", "This order ends lower than in the list, after a relaxation that strains the crystal by up to 2.1% and shifts atoms by up to 0.15 Å."]}}